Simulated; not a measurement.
{"material": "amorphous SiO₂/largely crystalline HfO₂ with an oxide layer of 50% Rb and 50% Ta", "family": "dipole layers between amorphous silica and largely crystalline hafnia", "design": {"dopant": "Rb", "codopant": "Ta", "share": 50}, "added_cations_1e14_per_cm2": {"Rb": 3.63, "Ta": 3.63}, "method": "Learned potentials made this structure. NEP89 quenched the two films, and PET-MAD relaxed them, and then, with every mass set to 25 u, melted the middle of the stack at 5000 K, held it at 3200 K for 4.5 ps, cooled it to 1400 K in 9 ps and then to 100 K, and relaxed it. r²SCAN at 500 eV (PAW, Γ point, dipole correction) then relaxed it for up to 12 steps, towards 0.12 eV/Å. Atoms tagged 0 stayed where the potentials put them, and those tagged 2 moved as one body. The undoped stacks' and crystalline oxides' values were calculated beforehand in the DFT code, with the same PAW files. A threshold shift is the vacuum step of a blank, which is the same stack with a layer of HfO₂, less this stack's.", "check_against_measurements": "This method missed its check: for six elements, differences between mean shifts were 0.32 V off, where 0.25 was allowed and predicting no change gives 0.44. That supports a large change's direction, and not its size. The other quantities are unchecked. No measured shift was compared for Rb.", "limits": "There is no silicon channel, gate metal or fixed charge, and the layer was put at the interface by hand. The potentials have no explicit long-range electrostatics. PET-MAD's energies favour large dipoles more than r²SCAN's do, so it probably exaggerates differences between layers. The slab's free faces can set its gap. The melt's height is fixed by an assumed volume for each oxide, which the added thickness mostly repeats.", "note": "This is one small glass. Its step scatters from glass to glass by 0.6 to 1.2 V, depending on the layer, so only the mean of many is a prediction. A state's shares are as the DFT code divides it among the atoms, and another division would give other shares.", "zero_of_the_shifts": "The blank only adds HfO₂ to HfO₂, which should shift nothing, yet its vacuum step lies 0.26 ± 0.05 V from that of the stack with no layer, for an unknown cause. So the zero of these shifts is unsure by about that much, and those from the blank were mostly more negative than the measured ones.", "threshold_shift_of_all_cells_V": {"mean": -1.18, "standard_error": 0.084, "cells": 128, "mean_from_the_stack_with_no_layer": -0.916}, "r2SCAN": {"vacuum_step_hafnia_less_silica_eV": -0.699, "slab_gap_eV": 3.667, "highest_filled_state_shares": {"O": 0.96, "Si": 0.0, "Hf": 0.01, "Rb": 0.01, "Ta": 0.01}, "lowest_empty_state_shares": {"O": 0.36, "Si": 0.01, "Hf": 0.02, "Rb": 0.0, "Ta": 0.61}, "threshold_shift_V": -0.794, "largest_force_left_eV_per_angstrom": 0.102, "dopants": {"Rb": {"effective_coordination_number": 6.18, "oxygen_bond_angstrom": 2.924, "share_of_its_oxygens_on_Si": 0.54, "share_of_its_oxygens_on_Hf": 0.43}, "Ta": {"effective_coordination_number": 4.43, "oxygen_bond_angstrom": 1.894, "share_of_its_oxygens_on_Si": 0.31, "share_of_its_oxygens_on_Hf": 0.44}}, "Si_O_Si_bridges": 45, "oxygens_on_one_Si": 7, "O_O_bonds": 0}, "HSE06_on_that_structure": {"vacuum_step_hafnia_less_silica_eV": -0.781, "slab_gap_eV": 4.76}, "structure_from_the_learned_potentials": {"cell_angstrom": [10.5, 10.5, 30.0], "elements": "O Si Si O O Si Si O O Si O O Si O O O O O Si O O O O O O O O O Si O O Si O O O Si Si O O O Si O O O Si O O Si O O Si Si Si O Si O O O O Si O O Si Si Si O Si Si O O O O Hf Hf O Hf Hf O O O Hf Hf O O O O O O O O O O Hf O O O Hf Hf Hf O O O O O O Hf O Hf O O O O O O O O O Hf Hf Hf O O O Hf O O O Hf O O Hf Hf Hf O O Hf O O Hf O O Hf O Hf O O O Rb Ta Rb O O O O O Ta Rb O Ta Rb O O O Ta", "tags": "10001011111010010011000010101010111011110000100001011100011010100010011012111211221212221212222112122111222112121122222121111112121121222211112211111111111111111111", "positions_angstrom": [[10.4, 0.272, 10.043], [2.773, 7.508, 6.376], [5.548, 6.995, 7.18], [3.584, 1.217, 8.121], [2.414, 1.017, 10.45], [3.217, 6.475, 8.886], [0.235, 4.567, 10.731], [1.842, 4.493, 11.364], [4.767, 10.206, 10.228], [4.66, 10.141, 13.684], [8.345, 2.438, 9.547], [2.497, 7.604, 7.975], [0.85, 1.478, 10.639], [8.548, 8.969, 6.218], [0.393, 4.509, 6.954], [9.484, 8.381, 12.164], [6.854, 7.806, 7.692], [10.115, 5.268, 9.317], [3.859, 0.997, 9.713], [4.056, 8.856, 12.844], [9.142, 8.653, 8.788], [6.147, 5.694, 6.418], [2.276, 0.732, 5.988], [8.913, 0.657, 7.755], [0.083, 6.117, 11.553], [10.33, 0.14, 5.611], [0.47, 1.481, 12.254], [8.212, 4.478, 7.662], [8.153, 8.757, 13.026], [4.796, 1.503, 5.838], [0.527, 2.948, 10.073], [2.027, 4.667, 6.908], [2.92, 6.75, 10.427], [6.942, 8.87, 11.863], [4.767, 2.263, 10.167], [0.05, 9.358, 9.208], [5.375, 3.717, 9.926], [3.458, 0.781, 13.875], [5.667, 0.381, 12.597], [1.524, 7.996, 12.744], [6.69, 4.342, 7.119], [7.545, 0.778, 5.494], [4.416, 7.71, 6.224], [2.776, 3.269, 6.498], [6.147, 10.187, 11.178], [5.593, 3.934, 8.261], [2.401, 5.958, 5.94], [9.656, 5.201, 7.77], [9.346, 6.672, 7.159], [8.219, 1.968, 12.244], [8.824, 0.057, 6.223], [3.108, 5.469, 11.415], [0.369, 7.672, 11.654], [0.751, 8.332, 10.218], [1.202, 10.078, 6.316], [2.55, 5.073, 8.396], [4.798, 6.534, 8.54], [9.29, 4.118, 11.46], [4.425, 4.76, 10.743], [6.364, 1.635, 6.252], [6.743, 3.853, 10.825], [6.475, 1.238, 7.834], [8.17, 3.055, 11.042], [3.366, 1.736, 6.605], [7.773, 1.135, 8.817], [0.888, 9.844, 7.906], [3.014, 7.722, 13.36], [8.456, 7.984, 7.484], [6.737, 3.186, 6.006], [3.412, 6.164, 12.868], [7.265, 0.223, 10.099], [1.851, 8.677, 5.722], [4.524, 3.07, 20.221], [4.529, 2.243, 24.08], [4.544, 4.537, 18.771], [7.908, 3.323, 20.45], [1.026, 8.762, 20.402], [2.778, 1.095, 24.504], [5.102, 9.735, 15.174], [4.859, 6.866, 19.9], [2.775, 10.161, 22.976], [6.281, 10.159, 22.975], [2.57, 2.133, 20.336], [4.528, 3.496, 22.498], [9.066, 1.673, 17.386], [6.28, 8.786, 24.445], [9.778, 8.785, 24.456], [8.039, 8.748, 22.493], [6.056, 7.115, 17.442], [2.776, 6.347, 24.505], [0.981, 10.069, 18.859], [4.528, 0.772, 22.689], [9.776, 4.906, 22.981], [8.028, 6.024, 22.685], [6.279, 1.094, 24.503], [2.573, 0.242, 16.736], [8.136, 8.724, 20.302], [4.528, 7.494, 24.076], [2.989, 5.915, 19.171], [1.02, 8.748, 22.493], [8.03, 3.498, 22.496], [8.318, 9.923, 18.767], [6.278, 4.675, 20.861], [6.287, 9.489, 20.769], [1.027, 0.775, 22.687], [2.775, 4.907, 22.983], [4.527, 6.021, 22.69], [1.016, 3.492, 20.292], [6.357, 2.148, 20.318], [6.28, 3.536, 24.451], [2.845, 10.026, 20.775], [8.03, 0.775, 22.684], [7.886, 4.447, 18.759], [7.764, 6.865, 19.748], [1.027, 3.497, 22.5], [2.774, 8.787, 24.444], [6.278, 6.346, 24.503], [8.03, 2.242, 24.078], [6.278, 4.908, 22.98], [6.251, 5.754, 19.006], [4.529, 8.746, 22.493], [2.538, 7.508, 20.291], [3.157, 6.776, 17.397], [2.863, 0.643, 18.819], [2.806, 4.598, 20.851], [10.136, 7.567, 19.708], [9.684, 2.2, 20.306], [8.03, 7.494, 24.076], [9.722, 4.722, 20.779], [9.774, 3.534, 24.454], [9.824, 0.688, 19.014], [4.342, 8.033, 16.397], [1.025, 7.495, 24.077], [4.347, 1.861, 18.596], [9.775, 6.342, 24.505], [9.778, 10.156, 22.978], [9.778, 1.091, 24.506], [1.026, 6.022, 22.689], [4.446, 8.73, 20.321], [1.608, 2.659, 15.587], [4.153, 9.471, 18.473], [9.492, 5.838, 18.79], [2.778, 3.536, 24.456], [1.027, 2.241, 24.082], [9.534, 2.476, 14.837], [2.868, 7.88, 14.948], [8.423, 10.214, 13.706], [0.418, 6.725, 15.377], [2.067, 0.91, 15.139], [4.596, 4.327, 14.923], [0.921, 2.245, 18.277], [1.08, 5.122, 19.002], [5.404, 6.983, 15.113], [7.959, 7.652, 14.19], [0.457, 0.192, 14.588], [9.536, 1.239, 13.476], [7.711, 6.498, 10.611], [10.043, 4.514, 17.082], [7.228, 6.708, 15.813], [6.408, 0.727, 17.323], [7.214, 4.97, 15.548], [9.784, 9.946, 20.892], [8.718, 6.784, 17.11], [10.381, 2.811, 16.683]]}, "structure_after_r2SCAN": {"cell_angstrom": [10.5, 10.5, 30.0], "elements": "O Si Si O O Si Si O O Si O O Si O O O O O Si O O O O O O O O O Si O O Si O O O Si Si O O O Si O O O Si O O Si O O Si Si Si O Si O O O O Si O O Si Si Si O Si Si O O O O Hf Hf O Hf Hf O O O Hf Hf O O O O O O O O O O Hf O O O Hf Hf Hf O O O O O O Hf O Hf O O O O O O O O O Hf Hf Hf O O O Hf O O O Hf O O Hf Hf Hf O O Hf O O Hf O O Hf O Hf O O O Rb Ta Rb O O O O O Ta Rb O Ta Rb O O O Ta", "tags": "10001011111010010011000010101010111011110000100001011100011010100010011012111211221212221212222112122111222112121122222121111112121121222211112211111111111111111111", "positions_angstrom": [[10.386, 0.255, 10.056], [2.773, 7.508, 6.376], [5.548, 6.995, 7.18], [3.584, 1.217, 8.121], [2.397, 1.002, 10.434], [3.217, 6.475, 8.886], [0.195, 4.56, 10.737], [1.796, 4.486, 11.342], [4.741, 10.162, 10.077], [4.556, 10.147, 13.43], [8.33, 2.472, 9.475], [2.497, 7.604, 7.975], [0.842, 1.461, 10.648], [8.548, 8.969, 6.218], [0.393, 4.509, 6.954], [9.411, 8.436, 11.964], [6.854, 7.806, 7.692], [10.115, 5.268, 9.317], [3.836, 0.986, 9.695], [4.006, 8.824, 12.613], [9.142, 8.653, 8.788], [6.147, 5.694, 6.418], [2.276, 0.732, 5.988], [8.913, 0.657, 7.755], [0.027, 6.109, 11.538], [10.33, 0.14, 5.611], [0.484, 1.419, 12.271], [8.212, 4.478, 7.662], [8.036, 8.671, 12.809], [4.796, 1.503, 5.838], [0.485, 2.922, 10.093], [2.027, 4.667, 6.908], [2.912, 6.742, 10.421], [6.834, 8.778, 11.658], [4.748, 2.239, 10.165], [0.05, 9.358, 9.208], [5.334, 3.702, 9.92], [3.319, 0.747, 13.468], [5.641, 0.358, 12.416], [1.43, 8.068, 12.641], [6.69, 4.342, 7.119], [7.545, 0.778, 5.494], [4.416, 7.71, 6.224], [2.776, 3.269, 6.498], [6.101, 10.131, 11.028], [5.593, 3.934, 8.261], [2.401, 5.958, 5.94], [9.656, 5.201, 7.77], [9.346, 6.672, 7.159], [8.153, 1.856, 12.046], [8.824, 0.057, 6.223], [3.063, 5.458, 11.41], [0.303, 7.664, 11.57], [0.764, 8.28, 10.137], [1.202, 10.078, 6.316], [2.55, 5.073, 8.396], [4.798, 6.534, 8.54], [9.245, 4.097, 11.451], [4.374, 4.734, 10.736], [6.364, 1.635, 6.252], [6.706, 3.841, 10.796], [6.475, 1.238, 7.834], [8.132, 3.056, 10.973], [3.366, 1.736, 6.605], [7.773, 1.135, 8.817], [0.888, 9.844, 7.906], [2.922, 7.774, 13.227], [8.456, 7.984, 7.484], [6.737, 3.186, 6.006], [3.282, 6.183, 12.856], [7.271, 0.193, 10.041], [1.851, 8.677, 5.722], [4.378, 3.073, 19.748], [4.342, 2.206, 23.574], [4.385, 4.532, 18.272], [7.744, 3.267, 19.959], [0.852, 8.746, 19.893], [2.591, 1.058, 23.998], [5.002, 9.837, 14.933], [4.701, 6.838, 19.461], [2.589, 10.123, 22.471], [6.095, 10.122, 22.469], [2.417, 2.114, 19.899], [4.342, 3.459, 21.992], [8.933, 1.728, 16.998], [6.094, 8.749, 23.939], [9.592, 8.748, 23.95], [7.853, 8.711, 21.988], [5.916, 7.208, 17.099], [2.59, 6.31, 24.0], [0.808, 10.03, 18.309], [4.342, 0.734, 22.183], [9.59, 4.868, 22.475], [7.842, 5.987, 22.18], [6.093, 1.057, 23.997], [2.467, 0.38, 16.278], [7.937, 8.707, 19.789], [4.342, 7.456, 23.571], [2.837, 5.902, 18.727], [0.834, 8.71, 21.988], [7.844, 3.461, 21.99], [8.153, 9.891, 18.233], [6.08, 4.622, 20.358], [6.108, 9.472, 20.261], [0.841, 0.738, 22.182], [2.589, 4.87, 22.478], [4.341, 5.984, 22.184], [0.856, 3.467, 19.814], [6.19, 2.11, 19.816], [6.094, 3.498, 23.945], [2.654, 10.01, 20.264], [7.844, 0.737, 22.179], [7.72, 4.405, 18.3], [7.617, 6.813, 19.349], [0.841, 3.459, 21.995], [2.588, 8.75, 23.939], [6.092, 6.309, 23.998], [7.844, 2.204, 23.573], [6.092, 4.871, 22.474], [6.106, 5.729, 18.544], [4.343, 8.709, 21.988], [2.37, 7.503, 19.823], [3.035, 6.787, 16.983], [2.673, 0.692, 18.377], [2.656, 4.565, 20.366], [9.994, 7.568, 19.122], [9.524, 2.162, 19.835], [7.844, 7.456, 23.57], [9.552, 4.688, 20.285], [9.588, 3.496, 23.949], [9.648, 0.649, 18.537], [4.239, 8.188, 16.165], [0.838, 7.458, 23.572], [4.17, 1.871, 18.118], [9.589, 6.305, 24.0], [9.592, 10.118, 22.473], [9.592, 1.053, 24.0], [0.84, 5.985, 22.184], [4.269, 8.701, 19.843], [1.418, 2.682, 15.099], [3.98, 9.459, 17.985], [9.327, 5.791, 18.339], [2.592, 3.499, 23.95], [0.841, 2.204, 23.577], [9.276, 2.446, 14.525], [2.736, 8.157, 14.767], [8.224, 10.095, 13.576], [0.172, 8.052, 15.702], [1.89, 0.928, 14.678], [3.94, 4.521, 15.238], [0.825, 2.24, 17.836], [0.935, 5.095, 18.552], [5.23, 7.117, 14.772], [7.846, 7.455, 13.834], [0.222, 0.101, 14.497], [9.382, 1.102, 13.31], [7.64, 6.412, 10.565], [9.902, 4.538, 16.637], [6.972, 6.619, 15.456], [6.303, 0.995, 16.768], [6.72, 4.874, 15.429], [9.601, 9.913, 20.375], [8.48, 6.737, 16.716], [10.258, 2.841, 16.267]]}, "run_times": ["melt and quench of 2 cells with the learned potential PET-MAD, 64 runs (164 atoms): 2,657 to 6,683 s each on 4 vCPUs (AMD EPYC, Intel Xeon).", "r²SCAN relaxation, 128 runs (164 atoms): 102 to 1,099 s each on 16 vCPUs (AMD EPYC, Intel Xeon).", "HSE06 single point, 4 runs (164 atoms): 450 to 1,037 s each on 16 vCPUs (AMD EPYC, Intel Xeon)."]}